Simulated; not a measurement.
{"formula": "Mo3RuB3", "space_group": "Cmcm", "property": "Mössbauer parameters", "of": {"nucleus": "99Ru"}, "method": {"name": "r²SCAN", "program": "dft", "known_error": "In our tests its isomer shifts missed 11 measured ones by 0.06 mm/s on average, of a range of 1.9."}, "notes": ["The parameters are for atoms at rest. Velocities are for the γ ray of 89.4 keV. The coupling is eQVzz, for the excited level's tabulated quadrupole moment Q of +231 mb (Stone, IAEA, INDC(NDS)-0833, 2021).", "The hyperfine field rests on the calculated magnetic order, leaves out its orbital and dipolar parts, which can be as large, and isn't given as a value. In our tests on two oxides, with parallel spins, it was 0.9 and 2.9 times the measured one.", "The isomer shift is against Ru metal, from the density at the nucleus by a straight line that is fitted to the measured shifts of 11 sites. Four of those are complex ions, which we calculated in salts of our own choice. We haven't compared this nucleus's calculated couplings with measured ones.", "The gradients are those of the magnetic state, whose order, uneven filling of the orbitals or slight distortion can give a site a gradient or an asymmetry that the structure's symmetry forbids."], "caution": "The crystal's structure or ground state is in some doubt; see the notes after the results.", "structure": {"cell": {"a": 3.121, "b": 8.717, "c": 11.223}, "sites": [["Mo", "4c", 0, -0.0009, 0.25], ["Mo", "8f", 0, 0.2867, 0.6139], ["Ru", "4a", 0, 0, 0], ["B", "4c", 0, 0.2909, 0.25], ["B", "8f", 0, 0.4057, 0.1137]], "relaxed_in": "r²SCAN", "starting_structure": "a calculated one, made by putting other elements into a structure from the Materials Project or the Crystallography Open Database and relaxing it with the learned potential PET-OMat"}, "values": {"sites": {"Ru": {"isomer_shift_mm_per_s": -0.07, "quadrupole_coupling_mm_per_s": 0.42, "Vzz_1e21_V_per_m2": 5.36, "asymmetry": 0.52, "Vzz_axis": "along a", "contact_hyperfine_field_T": null}}}, "ground_state": {"method": "r²SCAN", "program": "dft", "energy_above_hull_meV_per_atom": 46, "magnetic_order": "antiferromagnetic", "kind_of_order_is_decided_in_this_method": false}, "notes_on_the_results": {"notes": ["At Ru the calculation gives a contact hyperfine field of size 4.3 T.", "By Löwdin's projections, Ru's d orbitals hold 7.18 electrons, and dxy + dx²−y² − (dxz + dyz)/2 − dz² is +0.04, with z along the axis of Vzz. These counts move charge from anions to cations, so they compare only between sites with like neighbours, and to about 0.03 electron. A positive imbalance makes Vzz more positive, but uneven p orbitals, which aren't counted, often outweigh it.", "The remaining notes are on the crystal's structure and ground state.", "The magnetic order is undecided, since the lowest states are too close to rank with confidence. DFT often gives a metal weak moments that the real one lacks, so this one's may not be real."]}, "run_times": {"this_property": ["r²SCAN single point with electric field gradients, 2 runs (28 atoms, spin-polarised): 53 s (168 k-points) and 66 s (360 k-points) on 16 vCPUs (AMD EPYC).", "r²SCAN single point (28 atoms, 288 k-points, spin-polarised): 91 s on 16 vCPUs (AMD EPYC).", "Together these used 56 vCPU-minutes."]}}